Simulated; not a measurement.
{"formula": "MnVO(PO4)", "space_group": "P-1", "property": "band gap and magnetic moments under pressure", "method": {"name": "r²SCAN+U (U = 1.7 eV on Mn and 1 eV on V), from cells of slightly less and more volume with the shape and atoms relaxed, at 0 K", "program": "dft", "known_error": "In our tests of r²SCAN on nine mostly stiff crystals without moments, the gap's dE/d ln V was on average 1.0 eV from the measured one and its dE/dP 7 meV per GPa, though a soft crystal's error per GPa can be many times that, and those tests say nothing of a magnet's slopes."}, "notes": ["The remaining notes are on the crystal's structure and ground state.", "In our tests on oxides, the gap in r²SCAN with a U missed measured ones by 0.5 eV on average, and was about as often too wide as too narrow.", "r²SCAN+U can choose the wrong magnetic order, or give one to a crystal that really has none."], "values": {"gap_slope_with_pressure_meV_per_GPa": -12.1, "gap_slope_with_log_volume_eV": 1.01, "least_direct_gap_slope_with_log_volume_eV": 1.59, "log_moment_slope_with_log_volume": 0.08, "hydrostatic_bulk_modulus_GPa": 83.6}, "structure": {"cell": {"a": 5.065, "b": 6.433, "c": 6.524, "alpha": 109.55, "beta": 107.04, "gamma": 98.56}, "sites": [["Mn", "2i", 0.1196, 0.244, 0.0317], ["V", "2i", 0.3375, 0.8666, 0.7401], ["P", "2i", 0.3371, 0.3147, 0.61], ["O", "2i", 0.0919, 0.288, 0.3881], ["O", "2i", 0.2255, 0.1664, 0.7262], ["O", "2i", 0.2743, 0.9603, 0.045], ["O", "2i", 0.4093, 0.7583, 0.4464], ["O", "2i", 0.4407, 0.5699, 0.7826]], "relaxed_in": "r²SCAN+U (U = 1.7 eV on Mn and 1 eV on V)", "starting_structure": "a calculated one from the Open Quantum Materials Database"}, "ground_state": {"method": "r²SCAN+U", "program": "dft", "energy_above_hull_meV_per_atom": 49, "band_gap_eV": 1.55, "magnetic_order": "antiferromagnetic"}, "notes_on_the_results": {"notes": ["With 2% less and more volume (steps of 0.02 in ln V), and the shape and atoms relaxed, in the same magnetic order, the pressure changes by +1.73 and −1.62 GPa, which is a bulk modulus of 83.6 GPa. Each 1% of volume changes a by 0.31%, b by 0.36% and c by 0.39%, and the angles too.", "The r²SCAN+U gap changes by −21 meV when squeezed and by +20 meV when stretched, so dE/d ln V is 1.01 eV and dE/dP is −12.1 meV per GPa.", "The least direct gap changes by −33 meV when squeezed and by +30 meV when stretched, so its dE/d ln V is 1.59 eV and its dE/dP is −19.1 meV per GPa.", "The integral of the spin density's size, which is 0.86 μB per atom, changes by −0.17% when squeezed and by +0.17% when stretched, so d ln m/d ln V is 0.08."]}, "run_times": {"this_property": ["r²SCAN+U relaxation in a fixed cell, 9 runs (32 atoms, 120 k-points, spin-polarised): from 99 s (2 steps) to 4.6 min (5 steps) on 16 vCPUs (AMD EPYC), summing to 29 min.", "r²SCAN+U single point with band energies, 3 runs (32 atoms, 120 k-points, spin-polarised): from 55 s (bands at 85 k-points) to 76 s (bands at 79 k-points) on 16 vCPUs (AMD EPYC), summing to 3.2 min.", "Together these used 8.5 vCPU-hours."]}}